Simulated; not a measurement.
{"formula": "KTa(PO4)2", "space_group": "P-3", "property": "relaxed structure and formation energy", "method": {"name": "r²SCAN", "program": "dft", "known_error": "On oxides and halides in our tests, it missed measured formation enthalpies by 0.07 eV per atom and volumes by 1% on average. Its competing phases and elements may have used any of our builds. Put on one zero, their energies agreed within 0.13 meV per atom in nine of ten, but about one magnetic run in fifty ended in another state."}, "notes": ["The values with spin–orbit coupling rest on a further run, with no atom moved. All the others leave it out.", "The hull is built from a list of measured and predicted phases of these elements, in the same method. Most of those were relaxed by a learned potential and then loosely by DFT, which in a few left the potential's cell as it was.", "In our tests the cohesive energies of 22 transition metals missed by 0.4 eV per atom on average, and a compound carries its elements' errors in proportion.", "A label such as O1 counts that element's sites, in the structure's order.", "The formation energy is relative to bcc K, bcc Ta, black P (measured enthalpies usually start from red P or else from white P, which lies higher) and O₂ molecules.", "In a wide-gap oxide of Ti, V, Nb, Ta, Mo or W, the gap in r²SCAN is typically 0 to 15% below the measured edge of absorption, by our tests."], "values": {"formation_energy_eV_per_atom": -2.663, "energy_above_hull_meV_per_atom": 0, "cohesive_energy_eV_per_atom": 5.85, "band_gap_eV": 4.2, "gap_is_direct": false, "least_direct_gap_eV": 4.28, "density_g_per_cm3": 3.78, "volume_Å3_per_atom": 14.99, "magnetic_order": "none", "formation_energy_with_spin_orbit_eV_per_atom": -2.661, "band_gap_with_spin_orbit_eV": 4.12, "least_direct_gap_with_spin_orbit_eV": 4.15, "dimensions_of_bonding": 3, "is_polar": false, "nearest_neighbours_Å": {"P–O": 1.48, "Ta–O": 1.96, "K–O": 3.03}, "neighbours": {"K": "12 O (6 at 3.03 and 6 at 3.36 Å)", "Ta": "6 O at 1.96 Å [TaO₆ octahedron]", "P": "4 O (1 at 1.48 and 3 at 1.56 Å)", "O1": "1 P at 1.48 Å and 3 K at 3.03 Å", "O2": "1 P at 1.56 Å, 1 Ta at 1.96 Å (P–O–Ta 149°) and 1 K at 3.36 Å"}, "shortest_distances_of_other_pairs_Å": {"K–P": 3.73}, "lowest_mixture_of_other_formulas": [{"formula": "TaO(PO4)", "space_group": "Pnma", "share_of_atoms": 0.583, "formation_energy_eV_per_atom": -2.812, "structure_is_from": "the Materials Project"}, {"formula": "KPO3", "space_group": "P2_1/c", "share_of_atoms": 0.417, "formation_energy_eV_per_atom": -2.45, "structure_is_from": "the Materials Project"}], "energy_above_that_mixture_meV_per_atom": -2}, "structure": {"cell": {"a": 5.023, "c": 8.233}, "sites": [["K", "1a", 0, 0, 0], ["Ta", "1b", 0, 0, 0.5], ["P", "2d", "1/3", "2/3", 0.2857], ["O", "2d", "1/3", "2/3", 0.1065], ["O", "6g", 0.0926, 0.3517, 0.36]], "relaxed_in": "r²SCAN", "before_relaxation": {"source": "a calculated one from the Open Quantum Materials Database", "space_group": "P-3", "cell": {"a": 4.849, "c": 8.424}, "sites": [["K", "1a", 0, 0, 0], ["Ta", "1b", 0, 0, 0.5], ["P", "2d", "1/3", "2/3", 0.2855], ["O", "2d", "1/3", "2/3", 0.1089], ["O", "6g", 0.0609, 0.3513, 0.3593]]}}, "notes_on_the_results": {"notes": ["DFT reaches this structure both by itself and after a learned potential has taken the relaxation's first steps. No distortion of lower symmetry was looked for, except any that an order of spins or orbitals brings, so the crystal may be unstable against one.", "Through its 6 O, Ta shares corners with 6 P. Through its 4 O, P shares corners with 3 Ta. That count leaves out K.", "Another structure of this formula, one from the Materials Project in space group C2/m, lies 4 meV per atom below the crystal, which counts as a tie, and has nearly the same volume.", "No moments survive from a start with parallel spins.", "The band gap is indirect, from A to L. The least direct gap lies at L."]}, "run_times": {"relaxation_and_ground_state": ["The learned potential PET-MAD, first guess at the structure, which DFT may not use (12 atoms): 22 s on 4 vCPUs (AMD EPYC).", "r²SCAN single point, 4 runs (12 atoms): from 5 s (36 k-points) to 11 s (288 k-points) on 4 vCPUs, summing to 30 s.", "r²SCAN relaxation, 2 runs (12 atoms, 7 steps): 8 s (48 k-points) and 10 s (75 k-points) on 4 vCPUs (AMD EPYC).", "r²SCAN single point with band energies, 3 runs (12 atoms, 75 k-points): from 9 s (bands at 30 k-points) to 11 s (bands at 76 k-points) on 4 vCPUs (AMD EPYC), summing to 30 s.", "r²SCAN+SOC single point with band energies (12 atoms, 36 k-points, bands at 9 k-points): 4 s on 16 vCPUs (AMD EPYC).", "Together these used 7.7 vCPU-minutes."]}}